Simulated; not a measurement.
{"material": "amorphous SiO₂/largely crystalline HfO₂ with an oxide layer of Ag", "family": "dipole layers between amorphous silica and largely crystalline hafnia", "design": {"dopant": "Ag", "codopant": null, "share": 50}, "added_cations_1e14_per_cm2": {"Ag": 7.26}, "method": "Learned potentials made this structure. NEP89 quenched the two films, and PET-MAD relaxed them, and then, with every mass set to 25 u, melted the middle of the stack at 5000 K, held it at 3200 K for 4.5 ps, cooled it to 1400 K in 9 ps and then to 100 K, and relaxed it. r²SCAN at 500 eV (PAW, Γ point, dipole correction) then relaxed it for up to 12 steps, towards 0.12 eV/Å. Atoms tagged 0 stayed where the potentials put them, and those tagged 2 moved as one body. The undoped stacks' and crystalline oxides' values were calculated beforehand in the DFT code, with the same PAW files. A threshold shift is the vacuum step of a blank, which is the same stack with a layer of HfO₂, less this stack's.", "check_against_measurements": "This method missed its check: for six elements, differences between mean shifts were 0.32 V off, where 0.25 was allowed and predicting no change gives 0.44. That supports a large change's direction, and not its size. The other quantities are unchecked. No measured shift was compared for Ag.", "limits": "There is no silicon channel, gate metal or fixed charge, and the layer was put at the interface by hand. The potentials have no explicit long-range electrostatics. PET-MAD's energies favour large dipoles more than r²SCAN's do, so it probably exaggerates differences between layers. The slab's free faces can set its gap. The melt's height is fixed by an assumed volume for each oxide, which the added thickness mostly repeats.", "note": "This is one small glass. Its step scatters from glass to glass by 0.6 to 1.2 V, depending on the layer, so only the mean of many is a prediction. A state's shares are as the DFT code divides it among the atoms, and another division would give other shares.", "zero_of_the_shifts": "The blank only adds HfO₂ to HfO₂, which should shift nothing, yet its vacuum step lies 0.26 ± 0.05 V from that of the stack with no layer, for an unknown cause. So the zero of these shifts is unsure by about that much, and those from the blank were mostly more negative than the measured ones.", "threshold_shift_of_all_cells_V": {"mean": -0.943, "standard_error": 0.082, "cells": 121, "mean_from_the_stack_with_no_layer": -0.669}, "r2SCAN": {"vacuum_step_hafnia_less_silica_eV": -0.69, "slab_gap_eV": 0.524, "highest_filled_state_shares": {"O": 0.52, "Si": 0.0, "Hf": 0.04, "Ag": 0.43}, "lowest_empty_state_shares": {"O": 0.34, "Si": 0.01, "Hf": 0.03, "Ag": 0.62}, "threshold_shift_V": -1.171, "largest_force_left_eV_per_angstrom": 0.111, "dopants": {"Ag": {"effective_coordination_number": 2.02, "oxygen_bond_angstrom": 2.214, "share_of_its_oxygens_on_Si": 0.38, "share_of_its_oxygens_on_Hf": 0.62}}, "Si_O_Si_bridges": 47, "oxygens_on_one_Si": 3, "O_O_bonds": 0}, "structure_from_the_learned_potentials": {"cell_angstrom": [10.5, 10.5, 28.0], "elements": "O O O O Si O Si O O O O O Si O O Si Si Si O Si Si O O O Si O Si O O Si O O O Si O O O O O Si Si O O Si O O O O O Si Si O O O O O O Si Si O Si O O O Si Si O O Si O O Si O Hf Hf O O O O O O O O O O O O Hf O O Hf Hf O O O Hf Hf O O Hf O Hf Hf O Hf Hf Hf Hf O O Hf O Hf O O O O O O O O O O Hf O O O O Hf Hf Hf Hf O O O O Hf O Hf O O Hf O O Ag Ag Ag O Ag Ag O O Ag Ag O Ag", "tags": "010011110010000101000110111100010010000011101100100010111111000110101101212112222211122112221222111211121121112222121111211121222112122222212111111111111111", "positions_angstrom": [[7.958, 3.794, 7.399], [6.219, 8.587, 9.774], [5.118, 6.359, 5.099], [9.864, 5.05, 5.848], [2.916, 9.612, 9.375], [0.89, 2.833, 9.588], [3.254, 4.257, 10.652], [8.437, 9.27, 11.219], [9.252, 0.925, 7.55], [0.346, 1.408, 5.417], [4.734, 4.464, 11.259], [6.62, 9.999, 7.413], [1.799, 3.466, 8.361], [5.679, 4.941, 7.188], [5.818, 0.955, 5.24], [10.416, 7.737, 12.921], [1.825, 1.175, 6.095], [7.413, 8.119, 10.768], [1.164, 7.209, 6.306], [4.845, 2.131, 5.79], [5.746, 4.946, 5.555], [6.463, 3.847, 9.445], [6.029, 10.494, 11.938], [1.703, 10.051, 6.1], [1.537, 1.788, 10.682], [6.822, 7.367, 12.097], [7.83, 6.166, 12.66], [7.34, 4.843, 11.834], [5.318, 7.782, 7.428], [0.31, 5.913, 6.88], [3.46, 8.271, 5.754], [2.635, 2.878, 11.396], [8.858, 8.914, 8.579], [5.643, 9.071, 8.362], [2.877, 8.415, 10.532], [2.117, 8.838, 8.179], [7.311, 4.863, 5.09], [4.976, 3.59, 5.038], [1.847, 2.175, 7.383], [2.095, 8.552, 6.58], [9.515, 7.517, 9.152], [1.416, 7.287, 12.422], [7.566, 0.748, 9.678], [9.296, 1.217, 5.921], [9.347, 6.703, 12.254], [3.223, 3.846, 9.06], [4.357, 10.012, 8.68], [9.771, 6.56, 7.905], [8.238, 6.949, 9.956], [6.4, 3.652, 7.872], [5.002, 7.804, 5.828], [8.697, 2.614, 5.345], [0.434, 7.494, 9.995], [8.28, 0.032, 5.371], [10.096, 0.2, 9.968], [8.578, 1.039, 12.122], [2.435, 5.683, 10.689], [8.868, 0.058, 8.891], [7.155, 0.972, 11.29], [10.218, 7.652, 14.481], [6.719, 10.214, 5.776], [3.318, 1.574, 5.517], [5.481, 2.404, 7.301], [0.623, 1.228, 11.904], [9.761, 0.015, 11.591], [8.514, 4.124, 5.902], [2.37, 0.523, 9.995], [6.064, 8.851, 5.151], [6.271, 3.938, 11.036], [10.473, 9.367, 12.55], [1.253, 4.799, 7.612], [1.801, 7.185, 10.849], [6.305, 2.416, 21.138], [8.726, 9.151, 18.894], [7.77, 2.414, 22.53], [10.43, 7.966, 19.293], [1.23, 2.73, 16.078], [1.052, 5.916, 21.141], [1.053, 9.421, 21.138], [1.055, 2.419, 21.147], [9.028, 9.429, 20.94], [3.816, 7.67, 22.897], [10.228, 0.693, 19.223], [1.836, 7.606, 15.986], [10.188, 4.252, 19.285], [6.622, 4.162, 22.96], [3.78, 9.43, 20.941], [0.828, 1.19, 17.458], [6.41, 2.416, 11.539], [3.815, 4.168, 22.907], [5.192, 7.664, 21.431], [7.775, 5.913, 22.529], [7.547, 4.004, 18.848], [1.378, 7.669, 22.95], [9.031, 2.417, 20.948], [5.186, 0.666, 21.43], [8.58, 2.283, 18.932], [9.438, 8.524, 17.097], [7.84, 5.98, 14.238], [10.436, 0.669, 21.432], [4.738, 0.671, 19.339], [5.794, 7.618, 16.334], [1.019, 8.546, 17.494], [6.628, 7.664, 22.956], [3.712, 6.033, 18.804], [3.086, 6.152, 15.595], [7.775, 9.418, 22.526], [3.868, 2.425, 18.75], [1.943, 2.631, 18.517], [9.674, 2.478, 17.345], [2.525, 5.916, 22.526], [6.302, 9.416, 21.141], [2.523, 2.418, 22.535], [9.062, 4.168, 22.904], [2.284, 5.246, 17.474], [1.371, 0.666, 22.959], [9.784, 5.652, 17.033], [2.76, 4.712, 14.354], [4.418, 1.974, 16.858], [7.318, 8.487, 15.378], [9.062, 0.666, 22.905], [7.712, 7.578, 19.269], [4.623, 4.188, 19.265], [8.461, 5.743, 18.72], [6.619, 0.666, 22.956], [4.55, 7.315, 14.775], [3.813, 0.669, 22.903], [1.374, 4.17, 22.962], [10.44, 7.669, 21.428], [3.889, 9.311, 18.827], [8.773, 7.062, 15.728], [10.439, 4.166, 21.436], [4.6, 6.077, 17.008], [9.029, 5.919, 20.944], [9.067, 7.67, 22.897], [3.782, 5.914, 20.944], [2.524, 9.421, 22.525], [3.78, 2.421, 20.949], [5.187, 4.163, 21.435], [2.192, 10.212, 18.206], [6.304, 5.912, 21.145], [0.616, 4.143, 17.452], [4.968, 7.598, 19.337], [7.724, 0.48, 18.613], [4.05, 8.837, 13.223], [4.1, 1.099, 12.757], [6.733, 9.609, 13.728], [0.693, 10.208, 16.196], [3.752, 3.204, 15.333], [1.587, 2.291, 13.91], [7.307, 6.413, 17.053], [2.553, 7.712, 18.647], [4.112, 0.202, 15.354], [1.689, 10.005, 14.225], [4.925, 9.244, 17.095], [6.275, 0.982, 17.198]]}, "structure_after_r2SCAN": {"cell_angstrom": [10.5, 10.5, 28.0], "elements": "O O O O Si O Si O O O O O Si O O Si Si Si O Si Si O O O Si O Si O O Si O O O Si O O O O O Si Si O O Si O O O O O Si Si O O O O O O Si Si O Si O O O Si Si O O Si O O Si O Hf Hf O O O O O O O O O O O O Hf O O Hf Hf O O O Hf Hf O O Hf O Hf Hf O Hf Hf Hf Hf O O Hf O Hf O O O O O O O O O O Hf O O O O Hf Hf Hf Hf O O O O Hf O Hf O O Hf O O Ag Ag Ag O Ag Ag O O Ag Ag O Ag", "tags": "010011110010000101000110111100010010000011101100100010111111000110101101212112222211122112221222111211121121112222121111211121222112122222212111111111111111", "positions_angstrom": [[7.958, 3.794, 7.399], [6.203, 8.583, 9.781], [5.118, 6.359, 5.099], [9.864, 5.05, 5.848], [2.912, 9.617, 9.375], [0.894, 2.836, 9.59], [3.251, 4.254, 10.653], [8.406, 9.25, 11.226], [9.252, 0.925, 7.55], [0.346, 1.408, 5.417], [4.737, 4.464, 11.253], [6.62, 9.999, 7.413], [1.799, 3.466, 8.361], [5.679, 4.941, 7.188], [5.818, 0.955, 5.24], [10.355, 7.734, 12.863], [1.825, 1.175, 6.095], [7.4, 8.091, 10.755], [1.164, 7.209, 6.306], [4.845, 2.131, 5.79], [5.746, 4.946, 5.555], [6.45, 3.799, 9.441], [5.98, 10.481, 11.91], [1.703, 10.051, 6.1], [1.558, 1.804, 10.687], [6.828, 7.313, 12.075], [7.852, 6.104, 12.598], [7.371, 4.794, 11.759], [5.318, 7.782, 7.428], [0.31, 5.913, 6.88], [3.46, 8.271, 5.754], [2.658, 2.871, 11.386], [8.858, 8.914, 8.579], [5.643, 9.071, 8.362], [2.87, 8.422, 10.558], [2.117, 8.838, 8.179], [7.311, 4.863, 5.09], [4.976, 3.59, 5.038], [1.847, 2.175, 7.383], [2.095, 8.552, 6.58], [9.51, 7.516, 9.143], [1.384, 7.273, 12.431], [7.54, 0.728, 9.674], [9.296, 1.217, 5.921], [9.361, 6.643, 12.177], [3.221, 3.859, 9.057], [4.357, 10.012, 8.68], [9.771, 6.56, 7.905], [8.224, 6.941, 9.926], [6.4, 3.652, 7.872], [5.002, 7.804, 5.828], [8.697, 2.614, 5.345], [0.428, 7.494, 9.992], [8.28, 0.032, 5.371], [10.068, 0.203, 9.949], [8.551, 1.017, 12.115], [2.443, 5.69, 10.699], [8.846, 0.056, 8.872], [7.131, 0.95, 11.279], [10.003, 7.763, 14.389], [6.719, 10.214, 5.776], [3.318, 1.574, 5.517], [5.481, 2.404, 7.301], [0.59, 1.255, 11.883], [9.72, 0.0, 11.551], [8.514, 4.124, 5.902], [2.353, 0.514, 10.004], [6.064, 8.851, 5.151], [6.258, 3.913, 11.019], [10.5, 9.35, 12.429], [1.253, 4.799, 7.612], [1.782, 7.175, 10.852], [6.139, 2.254, 21.04], [8.543, 9.061, 18.81], [7.604, 2.252, 22.433], [10.22, 7.75, 19.172], [1.097, 2.598, 15.952], [0.886, 5.755, 21.043], [0.886, 9.259, 21.04], [0.889, 2.258, 21.05], [8.862, 9.268, 20.842], [3.65, 7.508, 22.799], [10.047, 0.516, 19.103], [1.554, 7.332, 15.914], [10.042, 4.106, 19.18], [6.456, 4.0, 22.862], [3.613, 9.269, 20.844], [0.672, 1.026, 17.404], [6.381, 2.391, 11.545], [3.648, 4.006, 22.81], [5.026, 7.503, 21.334], [7.609, 5.752, 22.432], [7.426, 3.922, 18.749], [1.211, 7.507, 22.852], [8.864, 2.256, 20.851], [5.02, 0.505, 21.332], [8.418, 2.193, 18.837], [9.279, 8.482, 17.004], [7.858, 5.85, 14.159], [10.27, 0.508, 21.335], [4.571, 0.51, 19.227], [5.63, 7.47, 16.352], [0.858, 8.359, 17.433], [6.462, 7.503, 22.858], [3.566, 5.854, 18.719], [2.911, 5.985, 15.532], [7.609, 9.256, 22.429], [3.699, 2.248, 18.665], [1.776, 2.447, 18.403], [9.539, 2.343, 17.249], [2.358, 5.755, 22.429], [6.136, 9.254, 21.044], [2.357, 2.256, 22.437], [8.896, 4.007, 22.806], [2.155, 5.036, 17.38], [1.205, 0.505, 22.861], [9.668, 5.569, 16.942], [2.635, 4.56, 14.256], [4.149, 1.758, 16.711], [7.089, 8.326, 15.276], [8.896, 0.504, 22.807], [7.524, 7.485, 19.148], [4.464, 4.004, 19.148], [8.353, 5.668, 18.662], [6.453, 0.505, 22.858], [4.341, 7.253, 14.751], [3.647, 0.508, 22.806], [1.208, 4.009, 22.864], [10.274, 7.508, 21.33], [3.7, 9.152, 18.759], [8.649, 6.99, 15.671], [10.272, 4.004, 21.338], [4.455, 5.893, 16.892], [8.863, 5.758, 20.846], [8.901, 7.509, 22.799], [3.616, 5.752, 20.846], [2.358, 9.259, 22.427], [3.614, 2.26, 20.852], [5.021, 4.001, 21.337], [1.995, 10.027, 18.176], [6.137, 5.751, 21.047], [0.435, 4.012, 17.358], [4.802, 7.428, 19.208], [7.54, 0.402, 18.489], [3.932, 8.499, 13.031], [4.46, 1.39, 12.968], [6.508, 9.53, 13.709], [0.668, 10.053, 16.095], [3.393, 2.89, 15.167], [0.833, 2.182, 13.882], [7.196, 6.298, 16.956], [2.388, 7.519, 18.546], [4.059, -0.102, 15.248], [1.519, 9.918, 14.161], [4.746, 9.121, 17.031], [6.097, 0.925, 17.075]]}, "run_times": ["melt and quench of 2 cells with the learned potential PET-MAD, 64 runs (156 atoms): 2,082 to 5,046 s each on 4 vCPUs (AMD EPYC, Intel Xeon).", "r²SCAN relaxation, 124 runs (156 atoms): 103 to 966 s each on 16 vCPUs (AMD EPYC, Intel Xeon).", "HSE06 single point, 4 runs (156 atoms): 426 to 676 s each on 16 vCPUs (AMD EPYC, Intel Xeon)."]}